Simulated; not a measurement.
{"formula": "RbCo2Cl6", "space_group": "C2/c", "property": "relaxed structure and formation energy", "method": {"name": "r²SCAN+U+rVV10 (U = 2.3 eV on Co)", "program": "dft", "known_error": "On oxides and halides with a U in our tests, it missed measured formation enthalpies by 0.03 eV per atom and volumes by 2% on average. Its competing phases and elements may have used any of our builds. Put on one zero, their energies agreed within 0.13 meV per atom in nine of ten, but about one magnetic run in fifty ended in another state."}, "notes": ["A learned potential took the relaxation's first steps, and DFT finished it. No distortion of lower symmetry was looked for, except any that an order of spins or orbitals brings, so the crystal may be unstable against one.", "The hull is built from a list of measured and predicted phases of these elements, in the same method. Most of those were relaxed by a learned potential and then loosely by DFT, which in a few left the potential's cell as it was.", "The energies of the metals with a U, and of O₂, F₂ and Cl₂, each have a shift that is fitted to measured formation enthalpies.", "A label such as Cl1 counts that element's sites, in the structure's order.", "The formation energy is relative to bcc Rb, Co's fitted energy and Cl₂'s fitted energy.", "Our list of phases has no other structure of this formula, so none was compared.", "In our tests on five chlorides and bromides, the gap in r²SCAN with a U was up to 1.5 eV too narrow.", "r²SCAN+U+rVV10 can choose the wrong magnetic order, or give one to a crystal that really has none."], "caution": "Some of these results are doubtful; see the notes after them.", "values": {"formation_energy_eV_per_atom": -1.096, "energy_above_hull_meV_per_atom": 140, "band_gap_eV": 0.23, "gap_is_direct": false, "least_direct_gap_eV": 0.25, "density_g_per_cm3": 2.74, "volume_Å3_per_atom": 28.05, "magnetic_order": "antiferromagnetic", "kind_of_order_is_decided_in_this_method": true, "net_moment_μB_per_formula_unit": 0.0, "dimensions_of_bonding": 3, "is_polar": false, "nearest_neighbours_Å": {"Co–Cl": 2.2, "Rb–Cl": 3.29}, "neighbours": {"Rb": "8 Cl (6 at 3.29 to 3.33 and 2 at 3.74 Å) [2 more Cl at 4.47 Å]", "Co": "4 Cl (2 at 2.20, 1 at 2.29 and 1 at 2.31 Å) [CoCl₄ tetrahedron, angles 105 to 113°]", "Cl1": "1 Co at 2.20 Å and 2 Rb at 3.29 and 3.32 Å", "Cl2": "1 Co at 2.20 Å and 1 Rb at 3.33 Å", "Cl3": "2 Co at 2.29 and 2.31 Å (105° apart) and 1 Rb at 3.74 Å"}, "shortest_distances_of_other_pairs_Å": {"Co–Co": 3.66}, "lowest_mixture_of_other_formulas": [{"formula": "CoCl2", "space_group": "R-3m", "share_of_atoms": 0.5, "formation_energy_eV_per_atom": -1.06, "structure_is_from": "the Materials Project"}, {"formula": "RbCoCl3", "space_group": "P6_3/mmc", "share_of_atoms": 0.278, "formation_energy_eV_per_atom": -1.568, "structure_is_from": "the Materials Project"}, {"formula": "RbCl3", "space_group": "Pnma", "share_of_atoms": 0.222, "formation_energy_eV_per_atom": -1.216, "structure_is_by_analogy": true}], "energy_above_that_mixture_meV_per_atom": 140}, "structure": {"cell": {"a": 12.617, "b": 12.742, "c": 6.513, "beta": 105.37}, "sites": [["Rb", "4e", 0, 0.1623, 0.25], ["Co", "8f", 0.1876, 0.4344, 0.1711], ["Cl", "8f", 0.1321, 0.0587, 0.7098], ["Cl", "8f", 0.1329, 0.299, -0.0407], ["Cl", "8f", 0.1212, 0.4204, 0.4654]], "relaxed_in": "r²SCAN+U+rVV10 (U = 2.3 eV on Co)", "before_relaxation": {"source": "a calculated one from the Alexandria database", "space_group": "C2/c", "cell": {"a": 13.754, "b": 14.549, "c": 6.208, "beta": 94.77}, "sites": [["Rb", "4e", 0, 0.1314, 0.25], ["Co", "8f", 0.2143, 0.425, 0.2491], ["Cl", "8f", 0.1266, 0.0878, 0.7442], ["Cl", "8f", 0.1288, 0.3142, 0.1029], ["Cl", "8f", 0.1708, 0.4396, 0.5924]]}}, "notes_on_the_results": {"notes": ["The crystal's relaxation moved far from the starting structure.", "Through its 4 Cl, Co shares corners with 2 Co (Co–Cl–Co 105°). That count leaves out Rb.", "Occupations of the d shells' natural orbitals, out of 1 for each spin, with U = 2.3 eV on Co: Co, majority 1.00 × 3, 0.99 × 2 and minority 0.99, 0.86, 0.16, 0.14, 0.12.", "The electrons with a U may settle in several states, and this is the lowest that a search found in this cell.", "The band gap is indirect, from a point near k = (0.05, 0.54, 0.09) to a point near k = (0.3, 0.3, 0.21). The least direct gap lies at the zone-boundary point k = (0.5, 0.5, 0). Here k is in the reciprocal axes of the conventional cell."]}, "run_times": {"relaxation_and_ground_state": ["The learned potential PET-OMat, first guess at the structure, which DFT may not use (18 atoms): 11 s on 4 vCPUs (AMD EPYC).", "r²SCAN+U+rVV10 single point, 11 runs (spin-polarised): from 39 s (18 atoms, 64 k-points, light settings) to 3.6 min (18 atoms, 75 k-points, light settings) on 16 vCPUs (Intel Xeon), summing to 17 min.", "r²SCAN+U+rVV10 search for the lowest filling of the orbitals, 3 runs (18 atoms, spin-polarised, light settings): from 90 s (9 k-points) to 31 min (5 k-points) on 4 vCPUs (Intel Xeon), summing to 43 min.", "r²SCAN+U+rVV10 single point, 26 runs: from 9 s (18 atoms, 12 k-points, spin-polarised, light settings) to 2.7 min (18 atoms, 54 k-points, spin-polarised, light settings) on 16 vCPUs, summing to 18 min.", "r²SCAN+U+rVV10 relaxation, 5 runs (18 atoms, spin-polarised): from 23 s (36 k-points, 2 steps) to 4.2 min (72 k-points, 14 steps) on 16 vCPUs (Intel Xeon), summing to 8.9 min.", "r²SCAN+U+rVV10 single point with band energies, 2 runs (18 atoms, 81 k-points, spin-polarised): 86 s (bands at 109 k-points) and 1.8 min (bands at 185 k-points) on 16 vCPUs (Intel Xeon).", "Together these used 15 vCPU-hours."]}}